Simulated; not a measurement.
{"property": "charge levels of a point defect", "host": "zircon, ZrSiO₄", "formula": "ZrSiO4", "space_group": "I4_1/amd", "defect": "a vacancy of O", "symbol": "v_O", "method": "The defects' values and the gaps are calculated by DFT, and not measured. The main ones are the hybrid HSE06's, with PBE0's and r²SCAN's beside them where those were obtained. The program is the DFT code, a plane-wave PAW code, at 420 eV, with one mean-value k-point in each supercell. In every functional the cell is held at r²SCAN's lattice, and the host's sites and the distances between them are r²SCAN's. At each charge r²SCAN relaxed many starts in the small cell (sites, bonds made or broken, spins and random moves), and the best of those in the main cell. HSE06 then relaxed the best few at the charges that might be stable, with further starts where a carrier might settle on one atom. PBE0, whose gap is wider, relaxed HSE06's lowest states again. Charged cells have Kumagai and Oba's correction (Phys. Rev. B 89, 195205), by our own code, with the static permittivity. Band edges are the perfect crystal's in the same functional, a hybrid's from a coarse mesh plus r²SCAN's change to a fine one, and they aren't shifted to the measured gap. As a check of the size, r²SCAN's lowest structures were relaxed again in the large cell. There is no spin–orbit coupling, dispersion term or vibrational energy. Each run's spin is collinear and fixed. Open shells with no net spin were tried only on dangling bonds in a covalent crystal, or where some moments had turned over by themselves. Holes on separate anions were mostly tried only with parallel spins, so their net spin is undecided.", "known_error": "Against 60 measured levels of pairs, most of them in Si and none a deep one in an oxide, this method's HSE06 missed by 0.09 eV on average and by at most 0.42, so close levels or spins may be in the wrong order, and 14 of the 60 came out metastable or at or beyond a band's edge. Against 18 measured binding energies HSE06 missed by 0.21 eV on average and by at most 0.74, nearly always binding too strongly. Other functionals' values weren't checked against measurements. Levels in wide-gap oxides and nitrides are probably less sure, since they move with the share of exact exchange. The large cell moved about 95% of r²SCAN's levels and bindings by 0.09 eV or less, though it tends to move a layered host's further. Searching 61 defects again, with three times the random moves, found a lower state in HSE06 for 5 of them, by 0.2 to 0.5 eV, and at 7 of 183 stable charges.", "definitions": "Each charge has the lowest sites, shape and spin that were found for it, so a level may join states on unlike sites. Levels are thermodynamic. Stable charges, structures and unlabelled values are HSE06's. A level at or just beyond an edge is of a localised state, and may lie inside the real gap, above all where HSE06's is too narrow. Another functional's values are for the same charges, from its own valence band, and may lie outside its own gap. They're left out where no such state was obtained in it, or its lowest isn't counted. A state isn't counted if a carrier has over 30% of its weight spread on the far half of the atoms, so shallow, hydrogen-like levels are missing, and such a donor or acceptor shows as charged across the gap. Nor is one in which the host breaks down at an extreme charge, by joining its anions with more holes than the parts bring or by further atoms leaving their sites, though most that have a milder charge's shape do count, as do most pairs with v_O at +2. Such states weren't searched in full. A state's energy is its cell's less the perfect cell's, with its electrons exchanged at the valence band's top and no reservoir for its atoms. Its nearest atoms are in Å from its middle. An atom's moment is the spin in its share of the cell, which can be a neighbour's dangling bond's. A small v is a vacancy.", "notes_with_values_in_HSE06_unless_they_name_another_method": ["Some of these results are doubtful; see the notes after them."], "band_gap_eV": {"HSE06": 6.45, "PBE0": 7.23, "r2SCAN": 5.24}, "stable_charges_in_HSE06": [2, 0, -1, -2], "charge_transition_levels": [{"transition": "(+2/0)", "above_valence_band_eV": {"HSE06": 3.37, "PBE0": 3.76, "r2SCAN": 2.46, "r2SCAN_in_the_large_cell": 2.46}, "below_conduction_band_in_HSE06_eV": 3.08}, {"transition": "(0/-1)", "above_valence_band_eV": {"HSE06": 5.88, "PBE0": 6.28, "r2SCAN": 5.04, "r2SCAN_in_the_large_cell": 5.05}, "below_conduction_band_in_HSE06_eV": 0.57}, {"transition": "(-1/-2)", "above_valence_band_eV": {"HSE06": 5.96, "PBE0": 6.36, "r2SCAN": 5.09, "r2SCAN_in_the_large_cell": 5.09}, "below_conduction_band_in_HSE06_eV": 0.49}], "levels_of_metastable_charges_between": [{"transition": "(+2/+1)", "above_valence_band_eV": {"HSE06": 3.71, "PBE0": 4.09, "r2SCAN": 2.68, "r2SCAN_in_the_large_cell": 2.69}, "below_conduction_band_in_HSE06_eV": 2.74}, {"transition": "(+1/0)", "above_valence_band_eV": {"HSE06": 3.03, "PBE0": 3.42, "r2SCAN": 2.23, "r2SCAN_in_the_large_cell": 2.23}, "below_conduction_band_in_HSE06_eV": 3.42}], "states": [{"method": "HSE06", "charge": 2, "stable_for_fermi_levels_eV": [0.0, 3.37], "net_spin_μB": 0, "structure": "A 3-fold site of O is empty. Of the host's other atoms, these have drawn together: O–Si from 3.31 to 1.74 Å. Of the host's other atoms, these have drawn apart: O–Zr from 2.28 to 3.18 Å.", "energy_eV": {"HSE06": 563.833}, "of_which_Kumagai_Oba_correction_eV": 0.362, "nearest_atoms": ["Zr 0.00 -2.30 -0.41", "O 0.00 -0.86 -2.18", "Zr 0.00 1.33 -2.02", "O 0.00 2.45 0.07", "Si 0.00 1.93 1.58", "O 1.24 1.07 2.12", "O -1.24 1.08 2.13", "O 2.01 1.17 -1.45", "O -2.02 1.18 -1.45", "O -1.19 -2.06 1.46", "O 1.20 -2.07 1.46", "O 0.00 3.04 2.93"], "next_state_found": {"method": "HSE06", "higher_by_eV": {"HSE06": 0.51}, "net_spin_μB": 0, "structure": "One Si lies between the sites, with 4 O at 1.59 to 1.80 Å. A 4-fold site of Si is empty, 1.02 Å from the Si. A 3-fold site of O is empty, 2.59 Å from the Si. The two empty sites are 1.62 Å apart."}}, {"method": "HSE06", "charge": 1, "stable_for_fermi_levels_eV": null, "net_spin_μB": 1, "structure": "A 3-fold site of O is empty. Its largest moments, in μB, are 0.52 on Si.", "energy_eV": {"HSE06": 567.546}, "of_which_Kumagai_Oba_correction_eV": 0.086}, {"method": "HSE06", "charge": 0, "stable_for_fermi_levels_eV": [3.37, 5.88], "net_spin_μB": 0, "structure": "A 3-fold site of O is empty.", "energy_eV": {"HSE06": 570.575}, "of_which_Kumagai_Oba_correction_eV": 0, "nearest_atoms": ["Si 0.00 1.02 0.97", "Zr 0.00 -2.10 -0.40", "Zr 0.00 1.26 -1.93", "O 0.00 2.37 -0.02", "O 0.00 -0.86 -2.25", "O -1.21 1.17 2.12", "O 1.21 1.18 2.12", "O -1.21 -2.08 1.48", "O 1.21 -2.08 1.48", "O 2.09 1.20 -1.50", "O -2.09 1.20 -1.50"]}, {"method": "HSE06", "charge": -1, "stable_for_fermi_levels_eV": [5.88, 5.96], "net_spin_μB": 1, "structure": "A 3-fold site of O is empty. Its largest moments, in μB, are 0.68 on Zr.", "energy_eV": {"HSE06": 576.455}, "of_which_Kumagai_Oba_correction_eV": 0.16, "nearest_atoms": ["Si 0.00 0.99 0.95", "Zr 0.00 -1.97 -0.38", "Zr 0.00 1.24 -1.92", "O 0.00 2.37 -0.01", "O 0.00 -0.83 -2.32", "O -1.20 1.17 2.12", "O 1.21 1.17 2.13", "O 2.10 1.21 -1.51", "O -2.10 1.21 -1.51", "O -1.23 -2.07 1.54", "O 1.23 -2.08 1.54"], "next_state_found": {"method": "HSE06", "higher_by_eV": {"HSE06": 0.04}, "net_spin_μB": 1, "structure": "A 3-fold site of O is empty. Of the host's other atoms, these have drawn together: Zr–Si from 3.63 to 2.97 Å. Its largest moments, in μB, are 0.47 on Zr and 0.21 on Zr."}}, {"method": "HSE06", "charge": -2, "stable_for_fermi_levels_eV": [5.96, 6.45], "net_spin_μB": 0, "structure": "A 3-fold site of O is empty. Of the host's other atoms, these have drawn together: Zr–Si from 3.63 to 2.73 Å.", "energy_eV": {"HSE06": 582.412}, "of_which_Kumagai_Oba_correction_eV": 0.558, "nearest_atoms": ["Si 0.94 0.00 -1.01", "Zr -1.47 0.00 0.28", "Zr 1.19 0.00 1.96", "O 2.32 0.00 -0.03", "O -0.88 0.00 2.41", "O 1.22 -1.22 -2.17", "O 1.22 1.22 -2.17", "O 1.21 2.12 1.52", "O 1.20 -2.12 1.53", "O -2.10 -1.26 -1.57", "O -2.10 1.27 -1.57", "O -1.98 -2.08 0.82", "O -1.98 2.08 0.82"], "next_state_found": {"method": "HSE06", "higher_by_eV": {"HSE06": 0.0}, "net_spin_μB": 2, "structure": "A 3-fold site of O is empty. Of the host's other atoms, these have drawn together: Zr–Si from 3.63 to 2.78 Å. Its largest moments, in μB, are 0.90 on Zr, 0.35 on Zr and 0.20 on Si."}}], "search": {"charges_tried": [-4, -3, -2, -1, 0, 1, 2], "r2SCAN_relaxations_in_the_small_cell": 394, "r2SCAN_relaxations_in_the_main_cell": 29, "HSE06_relaxations": 16}, "host_crystal": {"lattice": "relaxed in r²SCAN", "primitive_cell_Å": ["3.3118 3.3118 2.9941", "-3.3118 -3.3118 2.9941", "3.3118 -3.3118 -2.9941"], "atoms_Å": ["Zr 0.0000 -1.6559 0.7485", "Zr 3.3118 -1.6559 2.2456", "Si 3.3118 -1.6559 -0.7485", "Si 0.0000 -1.6559 3.7426", "O 3.3118 -2.8747 -1.8211", "O 0.0000 -0.4371 4.8152", "O 1.2188 -1.6559 2.6700", "O 2.0930 -1.6559 0.3241", "O 0.0000 -3.7489 1.1729", "O 3.3118 0.4371 1.8211", "O -1.2188 -1.6559 2.6700", "O 4.5306 -1.6559 0.3241"], "static_permittivity_in_r2SCAN_xx_yy_zz": [12.6, 12.6, 11.9], "supercells": {"small": {"atoms": 96, "nearest_image_Å": 11.1}, "main": {"atoms": 180, "nearest_image_Å": 13.8, "matrix": [[-3, -2, -2], [2, 0, -1], [0, -1, 2]], "k_point": [0.23, -0.23, -0.25]}, "large": {"atoms": 360, "nearest_image_Å": 16}}}, "notes_on_the_results": {"notes_with_values_in_HSE06_unless_they_name_another_method": ["v_O(-2) has another spin within 0.1 eV, so its spin is undecided.", "As the cell gives it, v_O would also take the charge -3 within 0.3 eV of the conduction band. That isn't counted, as those electrons may be the host's own, and so may those of any level as near to that band.", "In HSE06 the host traps an electron by itself, 0.09 eV from the band's edge, so a further one that a defect holds no more than 0.05 eV deeper isn't counted."]}, "run_times": ["search of many r²SCAN relaxations, four at a time, in the small cell, 7 runs (95 atoms): 1,085 to 2,469 s each on 16 vCPUs (AMD EPYC).", "r²SCAN relaxation, in the main cell, 30 runs: 53 to 395 s each on 8 vCPUs (AMD EPYC).", "HSE06 band edges, in the primitive cell (12 atoms): 13 s on 32 vCPUs (AMD EPYC).", "r²SCAN band edges, in the primitive cell, 2 runs (12 atoms): 6 to 14 s each on 32 vCPUs (AMD EPYC).", "HSE06 relaxation, in the main cell, 17 runs: 6 to 20 s each on one H100.", "r²SCAN relaxation, in the large cell, 8 runs: 5 to 14 s each on one H100.", "PBE0 relaxation, in the main cell, 8 runs: 5 to 9 s each on one H100.", "PBE0 band edges, in the primitive cell (12 atoms): 22 s on 32 vCPUs (AMD EPYC)."]}